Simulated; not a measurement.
{"formula": "ZrFe2", "space_group": "Fd-3m", "property": "the elastic constants, and the bulk, shear and Young's moduli", "method": {"name": "small strains, starting from the crystal as relaxed in revPBE+D3", "program": "our DFT code", "run_in": "revPBE+D3", "as_run": ["Our DFT code strained the relaxed crystal, in revPBE+D3."], "in_general": "The cell is strained slightly along each independent direction, its atoms are relaxed, and the elastic constants are read from the stresses, in the ground state's own method and magnetic order. The moduli are Hill's means for a dense polycrystal at 0 K. They say how a perfect crystal gives at first, and nothing of when it yields or breaks. Our DFT code, VASP or ABINIT gives the forces and stresses, and our own scripts fit the constants to them. Outside our DFT code they also relax the atoms, and they correct VASP's stress for its cutoff."}, "notes": ["Our DFT code strained the relaxed crystal, in revPBE+D3."], "structure": {"origin_choice": 2, "cell": {"a": 6.938}, "sites": [["Zr", "8a", 0.125, 0.125, 0.125], ["Fe", "16d", 0.5, 0.5, 0.5]], "relaxed_in": "revPBE+D3", "starting_structure": "a measured one from the Crystallography Open Database"}, "values": {"bulk_modulus_in_GPa": 167, "shear_modulus_in_GPa": 78, "Young's_modulus_in_GPa": 202}, "notes_on_the_results": {"notes": ["Elastic constants in GPa (atoms relaxed under strains of about 2%): C₁₁ = 247, C₁₂ = 127, C₄₄ = 92.4.", "A polycrystal, by Hill's mean: bulk modulus 167 GPa, shear modulus 77.6 GPa, Young's modulus 202 GPa, Poisson's ratio 0.30."]}, "run_times": {"this_calculation": ["Our DFT code, revPBE+D3 relaxation in a fixed cell for the elastic constants, 3 runs (6 atoms, 14×14×14 k-mesh, spin-polarised): from 5 s (1 step) to 67 s (3 steps) on 16 vCPUs, summing to 1.9 min."]}}